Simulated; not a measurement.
{"formula": "RuGe", "space_group": "P2_13", "property": "Seebeck coefficient against doping and temperature", "of": {"carriers": "holes"}, "method": {"name": "Boltzmann equation at a constant relaxation time, on r²SCAN's bands with spin–orbit coupling", "program": "The DFT code and BoltzTraP2 26.3.1", "known_error": "In our tests on six undoped semimetals at 300 K, it had the wrong sign in four, and missed the measured coefficients by 9 to 177 μV/K. In our tests on 18 doped crystals with gaps under 1 eV in r²SCAN, it missed 76 measured coefficients by 24 μV/K in the median, and nine in ten by under 100."}, "notes": ["BoltzTraP2 interpolated the bands from 160 k-points that symmetry leaves distinct, and misses further points near the edges by about 1 meV.", "In an intermetallic compound of a transition metal, HSE06 can make the gap far too wide.", "Each mass is that of one parabolic band with as many holes and the same conductivity or Seebeck coefficient. Those are of the holes alone, and count the undoped crystal's own among them.", "While one sign of carrier conducts, the coefficient depends on how the relaxation time changes with energy, and not on its length. The second set of values has scattering in proportion to the density of states, which in doped crystals missed measurements by more, nearly always falling short, and sometimes had the wrong sign.", "Doping only moves the Fermi level in the static crystal's bands, which is crude at 10²¹ per cm³. Phonon drag and polarons are left out, and whether the crystal can be so doped or so heated isn't calculated.", "The remaining notes are on the crystal's structure and ground state.", "In an intermetallic compound, boride, carbide or silicide of a transition metal, the gap in r²SCAN can be too wide as well as too narrow."], "caution": "Some of these results are doubtful; see the notes after them.", "values": {"net_doping_per_cm3": [1e+18, 1e+19, 1e+20, 1e+21], "seebeck_coefficient_microvolt_per_K": {"300 K": [-57, -32, 144, 124], "600 K": [-33, -30, -5, 131], "900 K": [-12, -11, -2, 74]}, "seebeck_coefficient_with_scattering_by_density_of_states_microvolt_per_K": {"300 K": [109, 123, 167, 90], "600 K": [64, 65, 82, 138], "900 K": [59, 60, 66, 109]}, "conductivity_over_relaxation_time_1e18_per_ohm_m_s": {"300 K": [1.4, 1.4, 1.8, 11], "600 K": [8.8, 8.8, 8.8, 14], "900 K": [19, 19, 19, 22]}, "undoped_seebeck_coefficient_microvolt_per_K": {"300 K": -60, "600 K": -33, "900 K": -12}, "undoped_seebeck_coefficient_with_scattering_by_density_of_states_microvolt_per_K": {"300 K": 108, "600 K": 63, "900 K": 59}, "undoped_conductivity_over_relaxation_time_1e18_per_ohm_m_s": {"300 K": 1.4, "600 K": 8.8, "900 K": 19}, "undoped_carriers_of_each_sign_per_cm3": {"300 K": 5.2e+19, "600 K": 3.8e+20, "900 K": 8.8e+20}, "fermi_level_below_the_valence_band_top_eV": {"300 K": [-0.04, -0.03, -0.01, 0.07], "600 K": [-0.02, -0.02, -0.01, 0.05], "900 K": [-0.01, -0.01, 0.0, 0.04]}, "conductivity_mass_in_electron_masses": {"300 K": [2.2, 2.2, 2.2, 2.5], "600 K": [2.5, 2.5, 2.5, 2.5], "900 K": [2.5, 2.5, 2.5, 2.5]}, "seebeck_mass_in_electron_masses": {"300 K": [4.1, 4.1, 4.1, 4.8], "600 K": [4.5, 4.5, 4.5, 4.5], "900 K": [4.1, 4.1, 4.1, 4.1]}, "highest_power_factor_over_relaxation_time_1e10_W_per_m_K2_s": {"300 K": 17, "600 K": 23, "900 K": 12}, "doping_at_that_power_factor_per_cm3": {"300 K": 1e+21, "600 K": 1e+21, "900 K": 1e+21}, "seebeck_coefficient_at_that_power_factor_microvolt_per_K": {"300 K": 124, "600 K": 131, "900 K": 74}, "gap_of_these_bands_eV": 0.11}, "structure": {"cell": {"a": 4.854}, "sites": [["Ru", "4a", 0.3727, 0.3727, 0.3727], ["Ge", "4a", 0.6639, 0.6639, 0.6639]], "relaxed_in": "r²SCAN", "starting_structure": "a calculated one from the Materials Project"}, "ground_state": {"method": "r²SCAN", "program": "dft", "energy_above_hull_meV_per_atom": 7, "magnetic_order": "none"}, "notes_on_the_results": {"notes": ["The undoped crystal's own electrons and holes change the coefficient by 10 μV/K or more up to 10²⁰ per cm³ at 300 K, up to 10²¹ at 600 K and up to 10²¹ at 900 K, and the second set's often at heavier doping and lower temperature too. Those values, of which some even have their sign reversed, hang on the gap, and on giving electrons and holes the same relaxation time. HSE06 gives these bands a gap of 0.52 eV.", "The bands have a gap of 0.11 eV, against a gap of 0.18 eV without spin–orbit coupling. A narrow gap or an overlap can change much with the method, and these results with it.", "Within 0.3 eV of their top, the valence bands have maxima at a point near k = (0.22, 0, 0) (6 valleys, with one spin), at a point near k = (0.22, 0, 0) (6 valleys, with one spin, 0.07 eV lower) and at a point near k = (0.44, 0, 0) (6 valleys, with one spin, 0.20 eV lower). Here k is in the reciprocal axes of the conventional cell. Valleys with a barrier of under 15 meV between them count as one. Where the coupling parts the spins, a valley that is named for a point may lie beside it.", "The undoped values hang on the gap, and the coefficient above all on the assumption that electrons and holes have the same relaxation time. At 300, 600 and 900 K the two sets disagree even in its sign, so the bands alone don't settle it.", "The highest power factor is sought among the dopings of 10¹⁷ to 10²¹ per cm³ that give the coefficient the carriers' own sign, and leave the Fermi level within 0.5 eV of the gap. At 300, 600 and 900 K it is still rising at one of those limits. At 900 K its coefficient is under 100 μV/K in size, so the carriers' own conduction of heat would leave a poor thermoelectric.", "The remaining notes are on the crystal's structure and ground state.", "Learned potentials relaxed some other structures of this formula and put them higher, and DFT didn't calculate them, so one may still be lower."]}, "run_times": {"this_property": ["r²SCAN+SOC single point with band energies, 3 runs (8 atoms, 250 k-points): from 17 s (bands at 35 k-points) to 44 s (bands at 146 k-points) on 16 vCPUs (AMD EPYC), summing to 88 s.", "BoltzTraP2, band interpolation and Boltzmann transport (8 atoms, 18 bands, 160 irreducible k-points): 9 s on 4 vCPUs (AMD EPYC).", "BoltzTraP2, band interpolation and search for valleys (8 atoms, 18 bands, 160 irreducible k-points): 4 s on 4 vCPUs (AMD EPYC).", "Together these used 24 vCPU-minutes."]}}